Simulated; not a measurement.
{"formula": "Zn3InGaO6", "space_group": "R3m", "property": "point defect", "of": {"defect": "In on Ga's site"}, "method": {"name": "HSE06 supercell at one k-point, with the atoms held where r²SCAN left them after a search in PBEsol, and corrected for its size", "program": "VASP 6.6.1, with our DFT code for the band gap and the permittivities, and pydefect 0.10.1 for the correction"}, "notes": ["Charges from +2 to −2 were calculated, in a supercell of 99 atoms whose images lie 9.9 Å apart. There, at one mean-value k-point, away from Γ, VASP relaxed 17 defect structures with PBEsol, and then, with r²SCAN, the best at each charge that the defect held. A relaxation stops, often at its first step in the second functional, once it is predicted to gain under 4 meV more in the first or 8 meV in the second, and that gain is counted. One that runs out of steps may have up to 50 meV left. The size correction (after Kumagai and Oba) uses a static permittivity of 9.6 to 11.5 by axis.", "VASP then ran HSE06 on one of the defect's structures and on the perfect cell, with the atoms held. Those are the states that were stable in r²SCAN or might become so, and the hybrid hasn't tested any other charge. The valence-band top is the perfect cell's highest level, moved by r²SCAN's step from its k-point to the true top, and the gap of 2.8 eV is HSE06's by our DFT code.", "An electron that might trap itself beside it wasn't sought. Only the nearest neighbours are listed, so longer bonds may be left out.", "The remaining notes are on the crystal's structure and ground state.", "The gap of an oxide of Zn, Cd, In or tetravalent Sn in r²SCAN is often half the real one."], "caution": "Some of these results are doubtful; see the notes after them.", "structure": {"cell": {"a": 3.288, "c": 41.393}, "sites": [["Zn", "3a", 0, 0, 0], ["Zn", "3a", 0, 0, 0.1243], ["Zn", "3a", 0, 0, 0.5197], ["In", "3a", 0, 0, 0.2599], ["Ga", "3a", 0, 0, 0.3955], ["O", "3a", 0, 0, 0.0624], ["O", "3a", 0, 0, 0.1719], ["O", "3a", 0, 0, 0.3481], ["O", "3a", 0, 0, 0.4431], ["O", "3a", 0, 0, 0.5671], ["O", "3a", 0, 0, 0.9528]], "relaxed_in": "r²SCAN", "starting_structure": "a calculated one from the Materials Project"}, "values": {"host_band_gap_eV": 2.8, "stable_charges": [0], "transition_levels": []}, "ground_state": {"method": "r²SCAN", "program": "our DFT code", "energy_above_hull_meV_per_atom": 14, "magnetic_order": "none"}, "notes_on_the_results": {"notes": ["The defect is neutral at every Fermi level, with no level found in the gap. No positive state was found to be stable in the gap. No negative state was found to be stable in the gap.", "Counting from the valence-band top, the study from r²SCAN's energies, in the same gap, has no level in the gap.", "At a charge of 0, it has 5 O at 2.04 to 2.11 Å, where Ga had 5 O at 1.90 to 1.97 Å.", "HSE06 often makes so wide a gap too narrow, by a few tenths of an eV or, in the widest, by over 2 eV, so levels may lie further from one edge or both than is given, and one just inside the true gap may be missed."], "on_the_method": {"known_error": "This sort of defect wasn't checked systematically, but donors' levels deeper than 0.1 eV were 0.3 eV from measured ones on average, and anion vacancies' 0.5 eV."}}, "run_times": {"this_property": ["Our DFT code, r²SCAN single point (11 atoms, 100 k-points): 7 s on 4 vCPUs (Intel Xeon Platinum 8488C).", "Our DFT code, HSE06 single point with band energies (11 atoms, 100 k-points, bands at 1 k-point): 48 s on 16 vCPUs (AMD EPYC).", "Our DFT code, r²SCAN single point with band energies (11 atoms, 169 k-points, bands at 4 k-points): 10 s on 4 vCPUs (AMD EPYC).", "Our DFT code, r²SCAN DFPT Γ-point phonons, permittivity and Born charges with their ground state (11 atoms, 128 k-points, further k-points of its own for the field's response): 62 s on 16 vCPUs (AMD EPYC).", "pydefect, finite-size charge corrections, 17 runs: 2 to 3 s each on 4 vCPUs, summing to 39 s.", "Its runs, timed or not, include those on the perfect crystal, and the semilocal search for the defect's structures."]}}